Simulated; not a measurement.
{"material": "amorphous SiO₂/largely crystalline HfO₂ with an oxide layer of 75% Zr and 25% B", "family": "dipole layers between amorphous silica and largely crystalline hafnia", "design": {"dopant": "B", "codopant": "Zr", "share": 75}, "added_cations_1e14_per_cm2": {"B": 1.81, "Zr": 5.44}, "method": "Learned potentials made this structure. NEP89 quenched the two films, and PET-MAD relaxed them, and then, with every mass set to 25 u, melted the middle of the stack at 5000 K, held it at 3200 K for 4.5 ps, cooled it to 1400 K in 9 ps and then to 100 K, and relaxed it. r²SCAN at 500 eV (PAW, Γ point, dipole correction) then relaxed it for up to 12 steps, towards 0.12 eV/Å. Atoms tagged 0 stayed where the potentials put them, and those tagged 2 moved as one body. The undoped stacks' and crystalline oxides' values were calculated beforehand in the DFT code, with the same PAW files. A threshold shift is the vacuum step of a blank, which is the same stack with a layer of HfO₂, less this stack's.", "check_against_measurements": "This method missed its check: for six elements, differences between mean shifts were 0.32 V off, where 0.25 was allowed and predicting no change gives 0.44. That supports a large change's direction, and not its size. The other quantities are unchecked. No measured shift was compared for B. No measured shift was compared for Zr.", "limits": "There is no silicon channel, gate metal or fixed charge, and the layer was put at the interface by hand. The potentials have no explicit long-range electrostatics. PET-MAD's energies favour large dipoles more than r²SCAN's do, so it probably exaggerates differences between layers. The slab's free faces can set its gap. The melt's height is fixed by an assumed volume for each oxide, which the added thickness mostly repeats.", "note": "This is one small glass. Its step scatters from glass to glass by 0.6 to 1.2 V, depending on the layer, so only the mean of many is a prediction. A state's shares are as the DFT code divides it among the atoms, and another division would give other shares.", "zero_of_the_shifts": "The blank only adds HfO₂ to HfO₂, which should shift nothing, yet its vacuum step lies 0.26 ± 0.05 V from that of the stack with no layer, for an unknown cause. So the zero of these shifts is unsure by about that much, and those from the blank were mostly more negative than the measured ones. This layer's mean shift is negative from the blank and positive from the stack with no layer, so the calculation doesn't show which way it moves a threshold.", "threshold_shift_of_all_cells_V": {"mean": -0.106, "standard_error": 0.074, "cells": 128, "mean_from_the_stack_with_no_layer": 0.158}, "r2SCAN": {"vacuum_step_hafnia_less_silica_eV": -1.297, "slab_gap_eV": 4.25, "highest_filled_state_shares": {"Si": 0.0, "O": 0.95, "Hf": 0.03, "Zr": 0.01, "B": 0.01}, "lowest_empty_state_shares": {"Si": 0.0, "O": 0.4, "Hf": 0.54, "Zr": 0.06, "B": 0.0}, "threshold_shift_V": -0.304, "largest_force_left_eV_per_angstrom": 4.909, "dopants": {"B": {"effective_coordination_number": 2.87, "oxygen_bond_angstrom": 1.346, "share_of_its_oxygens_on_Si": 0.5, "share_of_its_oxygens_on_Hf": 0.5}, "Zr": {"effective_coordination_number": 4.94, "oxygen_bond_angstrom": 2.037, "share_of_its_oxygens_on_Si": 0.28, "share_of_its_oxygens_on_Hf": 0.68}}, "Si_O_Si_bridges": 41, "oxygens_on_one_Si": 14, "O_O_bonds": 0}, "structure_from_the_learned_potentials": {"cell_angstrom": [10.5, 10.5, 29.0], "elements": "Si Si Si Si O Si O O O O O O O O Si O Si O O O O Si Si O Si O Si Si O Si O Si O O Si O O Si Si O Si O O O Si O Si O O O O O O O O Si O O O Si O O O O O O Si O O O Si O O O O Hf Hf Hf O O Hf O Hf O Hf O O Hf O O Hf Hf O O Hf Hf O O Hf Hf O O O O Hf O O Hf O Hf O O Hf O O O O O O O Hf O O O O Hf Hf O O O O O Hf Hf O O O O O O O O Hf Hf O O O O O Zr O O B Zr O Zr O O O Zr Zr O B Zr O O O", "tags": "10110101010010101001100110010000001010010001110011011111001011010101111012222222211112211112212111111122111221212121221211121121221112221212222211111111111111111111111", "positions_angstrom": [[3.324, 10.212, 14.831], [0.029, 0.477, 6.231], [2.476, 2.557, 15.818], [1.424, 1.184, 9.941], [0.359, 4.674, 5.592], [7.044, 2.886, 10.95], [9.82, 3.483, 7.614], [5.826, 10.433, 9.465], [0.684, 6.24, 7.802], [8.709, 2.49, 14.852], [0.181, 1.954, 5.58], [3.672, 9.9, 7.883], [10.186, 7.585, 9.976], [10.15, 7.222, 5.603], [4.493, 3.91, 9.555], [7.643, 7.976, 5.681], [10.31, 6.182, 9.154], [6.54, 6.491, 7.479], [8.519, 3.264, 5.311], [2.416, 0.882, 11.184], [1.549, 9.105, 12.126], [5.299, 6.483, 8.491], [2.772, 0.63, 7.282], [4.145, 5.8, 15.265], [7.074, 10.384, 10.506], [7.267, 3.893, 7.533], [9.726, 9.904, 8.752], [0.673, 5.393, 13.456], [4.418, 3.445, 7.982], [9.18, 8.419, 6.108], [9.658, 9.838, 5.432], [4.358, 3.107, 6.412], [4.987, 6.878, 5.4], [2.139, 1.494, 8.51], [1.448, 3.986, 10.805], [1.559, 10.446, 6.44], [2.545, 8.874, 15.285], [0.732, 6.16, 6.172], [6.57, 6.749, 5.891], [5.221, 7.982, 9.054], [3.713, 6.039, 6.063], [9.44, 8.628, 7.726], [3.912, 6.239, 7.667], [5.516, 2.963, 10.373], [4.559, 9.431, 9.215], [0.164, 6.69, 12.603], [8.556, 4.02, 8.488], [9.779, 0.637, 7.676], [0.918, 2.632, 16.156], [1.183, 4.243, 12.4], [2.232, 6.563, 5.67], [0.732, 2.576, 10.377], [5.264, 5.361, 9.638], [2.371, 8.146, 18.044], [8.19, 3.268, 9.851], [2.894, 9.963, 11.824], [7.074, 5.351, 5.24], [8.817, 5.601, 8.811], [2.62, 1.155, 15.001], [9.993, 3.36, 6.003], [7.297, 1.305, 11.21], [6.739, 0.231, 14.018], [3.708, 4.437, 5.715], [0.477, 10.304, 9.767], [3.584, 1.677, 6.323], [3.025, 3.96, 10.304], [7.146, 3.866, 5.909], [0.642, 5.164, 10.083], [3.708, 9.301, 10.59], [8.472, 9.918, 9.79], [7.149, 9.375, 13.287], [5.812, 2.971, 5.678], [0.865, 2.682, 19.561], [0.778, 6.58, 23.707], [7.781, 6.579, 23.7], [4.28, 10.46, 22.229], [6.03, 2.625, 23.33], [7.78, 10.462, 22.231], [6.03, 4.096, 21.937], [9.532, 6.624, 21.744], [9.529, 2.624, 23.336], [4.218, 2.752, 19.736], [2.687, 7.093, 16.26], [7.85, 0.235, 19.927], [7.568, 3.887, 14.252], [6.031, 6.623, 21.744], [9.531, 4.096, 21.946], [4.375, 4.16, 18.3], [0.795, 7.999, 20.023], [4.244, 5.421, 20.101], [8.014, 9.53, 18.12], [7.781, 5.21, 22.227], [7.776, 3.772, 23.757], [0.76, 5.548, 20.035], [0.78, 5.212, 22.232], [7.714, 4.119, 18.501], [2.492, 0.198, 18.158], [4.604, 10.382, 15.852], [9.456, 6.47, 16.101], [2.501, 1.618, 19.651], [4.413, 7.997, 19.592], [7.42, 8.011, 16.795], [2.527, 1.376, 21.747], [2.529, 9.348, 21.946], [9.6, 1.744, 19.615], [0.796, 0.224, 20.172], [9.592, 8.129, 15.052], [0.778, 10.462, 22.233], [6.032, 1.373, 21.747], [6.023, 6.791, 19.682], [2.526, 6.627, 21.749], [9.84, 0.31, 18.085], [4.28, 5.211, 22.228], [6.032, 5.453, 18.093], [4.282, 6.577, 23.702], [3.347, 2.774, 17.179], [9.529, 9.347, 21.941], [4.281, 3.77, 23.755], [4.311, 0.217, 20.063], [6.031, 9.345, 21.94], [6.054, 1.474, 19.606], [5.99, 10.464, 18.118], [7.796, 5.463, 20.128], [0.779, 1.33, 23.707], [7.769, 2.78, 20.009], [9.569, 6.769, 19.594], [2.53, 2.624, 23.333], [6.12, 2.826, 17.977], [7.778, 9.021, 23.757], [0.777, 9.022, 23.758], [7.606, 7.995, 19.538], [9.082, 2.788, 17.831], [2.46, 6.649, 19.599], [2.529, 7.875, 23.334], [4.281, 9.019, 23.756], [0.78, 3.773, 23.76], [0.838, 6.505, 16.507], [7.78, 1.33, 23.706], [3.008, 3.698, 14.756], [4.279, 1.328, 23.702], [2.53, 4.097, 21.944], [9.529, 1.376, 21.75], [6.03, 7.873, 23.33], [9.529, 7.874, 23.33], [6.516, 8.094, 14.033], [4.638, 7.875, 16.863], [7.907, 0.412, 16.55], [9.947, 5.116, 14.481], [9.697, 8.24, 18.055], [0.829, 9.403, 18.621], [2.097, 5.836, 14.226], [3.016, 5.627, 17.875], [3.153, 5.03, 14.694], [6.247, 1.101, 15.751], [3.7, 10.098, 13.217], [10.321, 8.365, 11.783], [6.05, 2.941, 15.018], [8.888, 9.335, 13.186], [9.05, 5.627, 17.935], [6.116, 7.091, 15.724], [9.75, 1.561, 16.216], [10.161, 10.452, 14.988], [9.598, 9.348, 14.529], [4.184, 9.475, 18.184], [6.805, 9.308, 11.693], [7.497, 5.557, 15.422], [7.26, 3.748, 12.289]]}, "structure_after_r2SCAN": {"cell_angstrom": [10.5, 10.5, 29.0], "elements": "Si Si Si Si O Si O O O O O O O O Si O Si O O O O Si Si O Si O Si Si O Si O Si O O Si O O Si Si O Si O O O Si O Si O O O O O O O O Si O O O Si O O O O O O Si O O O Si O O O O Hf Hf Hf O O Hf O Hf O Hf O O Hf O O Hf Hf O O Hf Hf O O Hf Hf O O O O Hf O O Hf O Hf O O Hf O O O O O O O Hf O O O O Hf Hf O O O O O Hf Hf O O O O O O O O Hf Hf O O O O O Zr O O B Zr O Zr O O O Zr Zr O B Zr O O O", "tags": "10110101010010101001100110010000001010010001110011011111001011010101111012222222211112211112212111111122111221212121221211121121221112221212222211111111111111111111111", "positions_angstrom": [[3.61, 10.056, 14.707], [0.029, 0.477, 6.231], [2.762, 2.312, 15.775], [1.377, 1.119, 9.89], [0.359, 4.674, 5.592], [7.08, 2.861, 10.918], [9.82, 3.483, 7.614], [5.84, 10.49, 9.359], [0.684, 6.24, 7.802], [9.463, 2.101, 14.202], [0.181, 1.954, 5.58], [3.672, 9.9, 7.883], [10.207, 7.43, 10.108], [10.15, 7.222, 5.603], [4.51, 3.901, 9.543], [7.643, 7.976, 5.681], [10.325, 6.13, 9.17], [6.54, 6.491, 7.479], [8.519, 3.264, 5.311], [2.387, 0.874, 11.124], [1.764, 9.033, 12.128], [5.299, 6.483, 8.491], [2.772, 0.63, 7.282], [4.77, 5.485, 14.848], [7.061, 10.418, 10.426], [7.267, 3.893, 7.533], [9.726, 9.904, 8.752], [1.14, 5.091, 13.369], [4.418, 3.445, 7.982], [9.18, 8.419, 6.108], [9.658, 9.838, 5.432], [4.358, 3.107, 6.412], [4.987, 6.878, 5.4], [2.139, 1.494, 8.51], [1.45, 3.841, 10.698], [1.559, 10.446, 6.44], [3.071, 8.54, 14.978], [0.732, 6.16, 6.172], [6.57, 6.749, 5.891], [5.252, 7.995, 9.016], [3.713, 6.039, 6.063], [9.44, 8.628, 7.726], [3.912, 6.239, 7.667], [5.545, 2.996, 10.397], [4.606, 9.447, 9.158], [1.127, 6.431, 12.478], [8.556, 4.02, 8.488], [9.779, 0.637, 7.676], [1.224, 2.669, 15.877], [1.389, 3.869, 12.328], [2.232, 6.563, 5.67], [0.641, 2.493, 10.258], [5.245, 5.368, 9.642], [2.849, 7.777, 17.665], [8.206, 3.188, 9.795], [3.004, 10.016, 11.768], [7.074, 5.351, 5.24], [8.817, 5.601, 8.811], [2.612, 0.809, 15.145], [9.993, 3.36, 6.003], [7.248, 1.288, 11.238], [6.929, -0.054, 13.928], [3.708, 4.437, 5.715], [0.513, 10.201, 9.717], [3.584, 1.677, 6.323], [3.014, 3.888, 10.2], [7.146, 3.866, 5.909], [0.603, 5.041, 10.065], [3.802, 9.334, 10.549], [8.42, 10.063, 9.652], [7.326, 9.184, 13.043], [5.812, 2.971, 5.678], [1.334, 2.318, 19.135], [1.265, 6.219, 23.319], [8.269, 6.219, 23.312], [4.768, 10.1, 21.842], [6.518, 2.265, 22.942], [8.268, 10.102, 21.843], [6.518, 3.735, 21.549], [10.02, 6.264, 21.356], [10.017, 2.264, 22.949], [4.74, 2.426, 19.517], [3.164, 6.7, 15.847], [8.347, -0.106, 19.542], [8.353, 3.709, 13.982], [6.519, 6.263, 21.356], [10.019, 3.736, 21.558], [4.833, 3.83, 18.045], [1.247, 7.653, 19.64], [4.715, 5.099, 19.718], [8.492, 9.252, 17.704], [8.268, 4.85, 21.839], [8.264, 3.412, 23.369], [1.238, 5.204, 19.624], [1.268, 4.852, 21.845], [8.177, 3.786, 18.081], [2.932, -0.189, 17.863], [4.878, 10.295, 15.704], [9.743, 6.393, 15.85], [2.991, 1.294, 19.29], [4.899, 7.668, 19.205], [8.024, 7.764, 16.244], [3.015, 1.016, 21.359], [3.017, 8.988, 21.558], [10.075, 1.398, 19.223], [1.255, -0.123, 19.79], [9.927, 7.806, 14.289], [1.266, 10.102, 21.845], [6.52, 1.012, 21.359], [6.498, 6.466, 19.307], [3.014, 6.266, 21.361], [10.328, -0.021, 17.683], [4.768, 4.851, 21.84], [6.479, 5.126, 17.725], [4.77, 6.217, 23.315], [3.504, 2.394, 17.227], [10.017, 8.987, 21.553], [4.769, 3.41, 23.367], [4.785, -0.126, 19.679], [6.519, 8.984, 21.552], [6.528, 1.124, 19.244], [6.475, 10.122, 17.77], [8.3, 5.121, 19.721], [1.267, 0.97, 23.32], [8.223, 2.461, 19.586], [10.045, 6.414, 19.222], [3.018, 2.264, 22.945], [6.497, 2.486, 17.614], [8.266, 8.661, 23.37], [1.265, 8.662, 23.37], [8.053, 7.665, 19.067], [9.514, 2.447, 17.41], [2.932, 6.321, 19.214], [3.017, 7.515, 22.946], [4.768, 8.659, 23.369], [1.268, 3.412, 23.372], [1.183, 6.551, 15.934], [8.268, 0.97, 23.318], [3.663, 3.25, 14.821], [4.767, 0.968, 23.314], [3.018, 3.737, 21.556], [10.017, 1.015, 21.362], [6.518, 7.513, 22.942], [10.017, 7.514, 22.942], [6.815, 7.787, 13.667], [5.142, 7.597, 16.482], [8.318, 0.298, 16.28], [10.218, 4.964, 14.182], [10.153, 7.899, 17.66], [1.284, 9.047, 18.239], [2.551, 5.257, 14.264], [3.453, 5.294, 17.478], [3.731, 4.579, 14.584], [6.609, 0.97, 15.602], [3.906, 10.277, 13.082], [10.747, 7.974, 11.965], [6.876, 2.829, 14.883], [9.012, 9.202, 12.955], [9.568, 5.3, 17.542], [6.543, 6.757, 15.342], [10.227, 1.265, 15.777], [10.416, 9.947, 14.825], [9.754, 9.069, 14.162], [4.652, 9.162, 17.808], [6.836, 9.244, 11.506], [8.004, 5.33, 15.219], [7.462, 3.764, 12.199]]}, "run_times": ["melt and quench of 2 cells with the learned potential PET-MAD, 64 runs (167 atoms): 2,121 to 6,222 s each on 4 vCPUs (AMD EPYC, Intel Xeon).", "r²SCAN relaxation, 128 runs (167 atoms): 126 to 1,137 s each on 16 vCPUs (AMD EPYC, Intel Xeon).", "HSE06 single point, 4 runs (167 atoms): 639 to 1,405 s each on 16 vCPUs (AMD EPYC, Intel Xeon)."]}